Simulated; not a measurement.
{"step": "SiCl3CH3* → SiCl2CH3* + Cl*", "face": "MnP-type RhSi(011)", "about": "Part of a network of reactions for the thermal atomic layer deposition of RhSi on itself. The slab was cut from the crystal at rev-vdW-DF2's lattice (a = 5.570, b = 3.107, c = 6.393 Å), and is 7.0 Å thick, with its lowest 50% of atoms held and Si outermost. In rev-vdW-DF2 it had the lowest surface energy of 38 endings of 9 low-index faces that aren't polar, each in its smallest cell, at chemical potentials midway between those of the film's equilibria with its two neighbouring solids. In rev-vdW-DF2's tests of this slab with Cl, CO and an adatom, a finer k-mesh than the energies' moved an energy of adsorption by up to 0.02 eV (1.2%), and more held layers by 0.05 eV (3.8%), where the percentages are of those energies' mean size. The film is taken to be this form of the crystal, though it may grow in another, or be amorphous.", "method": "Plane-wave PAW DFT in our DFT code. rev-vdW-DF2 made the structures and vibrations, from starts that learned potentials proposed, and r²SCAN+rVV10, optB88-vdW and RPBE are single points on those structures. optB88-vdW is close kin to rev-vdW-DF2, so their agreement shows little, and RPBE has no dispersion, so it binds large fragments too weakly. A star marks what is adsorbed. Each fragment is alone in its cell on a clean face, where a film that grows is crowded and rough. Energies are electronic, with no zero-point energy unless they say so. The slab is Rh48Si48, with its lowest 48 atoms held, in a cell of 1.58 nm² by 25 Å, with a dipole correction. Its k-mesh is 2×2 shifted for structures and 2×2 shifted for energies, which are extrapolated from a Gaussian smearing of 0.2 eV. Each energy had a search for lower electronic states. rev-vdW-DF2's also tested for a magnet, and the other methods have spin only where it found one. Wavenumbers are with the slab held still, so by the reduced mass the stretch of a bond to one of its atoms is too low, by up to about half where that atom is much the lighter. Reactants and products are each at their lowest found, and apart, from runs that aren't among those timed here. For a metal complex that any cycle doses, a whole silane, H2, O2, O3 and N2O, that is only among the forms in which it lands from the gas. Free molecules and solids were relaxed in rev-vdW-DF2 too, in cells and meshes of their own, and each method has one cutoff for them and the slab. Atoms count as bonded within 1.22 times the sum of their covalent radii plus 0.1 Å, and hollows of different stacking aren't told apart.", "search": "The learned potential PET-MAD began 18 scans and 40 guesses with the bonds half made, and refined the lowest, which it also tried at 24 other places. Another learned potential climbed from 32 copies of the lowest tops. DFT tried 4 of the lowest paths, and a lower one may exist. Moves between sites and conformers are taken to be faster than the step. One calculator jumped between all these structures, which is the likely cause of any warning on its trajectory's energy.", "known_errors": ["Against 15 barriers of small molecules on Ru, Rh, Ir and NiAl, derived from measurements (three are those of functionals that match molecular beams, one of them RPBE), the mean absolute error was 0.41 eV (46% of the mean size) in rev-vdW-DF2, 0.50 (55%) in r²SCAN+rVV10, 0.35 (39%) in optB88-vdW and 0.16 (18%) in RPBE. On average rev-vdW-DF2 put the 7 from the gas 0.56 eV (77%) too low, the 5 splittings on the surface 0.29 eV (31%) too low and the 3 recombinations 0.28 eV (22%) too high. In rev-vdW-DF2, 29 differences between them of over 0.2 eV (0.87 on average) were 58% off, and 86% had the right sign. So rev-vdW-DF2 missed our pass mark (0.2 eV and 25%, with differences under 50% off and 85% right in sign). RPBE met it. Trends between faces are barely tested. No measured case had a halogen, a precursor or a large ligand, or was on Mo or a silicide.", "A random 162 steps were searched again on PET-MAD alone, about three times as hard and from another seed. In rev-vdW-DF2 its top was over 0.1 eV lower (about 14% of a typical barrier) in 24, and that much higher in 11. Only 10 of the lower ones were converged saddles that lead to the products, and those were at most 0.5 eV lower.", "As a test of the program alone, VASP made r²SCAN+rVV10 single points on the same structures for 1099 steps of smaller fragments without spin. Its barriers differed from our DFT code's by a mean 0.004 eV (0.6% of their mean size), and by at most 0.03."], "outcome": "The top is a saddle that was converged on DFT's forces, with a negative curvature along its mode. DFT relaxations from its two sides gave the structures before and after it. Those could stop at 0.05 eV/Å, so either may be a shelf and no true minimum.", "top_above_the_reactants_eV": {"rev-vdW-DF2": 1.07, "r²SCAN+rVV10": 1.19, "optB88-vdW": 1.09, "RPBE": 1.22, "range": "0.15 eV, 13% of their mean size (0.12 eV without RPBE)"}, "top_above_the_free_molecule_eV": {"rev-vdW-DF2": 0.59, "r²SCAN+rVV10": 0.66, "optB88-vdW": 0.5, "RPBE": 1.49, "range": "0.99 eV, 122% of their mean size (0.16 eV without RPBE)", "signs": "agree"}, "reaction_energy_eV": {"rev-vdW-DF2": -1.1, "r²SCAN+rVV10": -1.16, "optB88-vdW": -1.02, "RPBE": -0.76, "range": "0.40 eV, 40% of their mean size (0.14 eV without RPBE)", "signs": "agree"}, "rates": {"about": "By transition-state theory, at kT/h over the highest in free energy of the top and the two sides, with no tunnelling, diffusion or count of equivalent paths. Where two fragments meet, a constant is per site, and is to be multiplied by both coverages. The adsorbate's atoms vibrate harmonically on a rigid slab, with imaginary modes and those under 50 cm⁻¹ raised to that, which understates the entropy of what is loosely bound.", "°C": [200, 300, 400], "forward": {"rev-vdW-DF2_zero_point_change_to_the_top_eV": -0.03, "rev-vdW-DF2_prefactor_over_the_top_at_300_°C_per_s": "2.2e+12", "log10_rate_constant_per_s": {"rev-vdW-DF2": [1.3, 3.3, 4.6], "r²SCAN+rVV10": [0.0, 2.2, 3.7], "optB88-vdW": [1.0, 3.1, 4.5], "RPBE": [-0.3, 1.9, 3.5], "range": [1.6, 1.4, 1.1], "range_without_RPBE": [1.3, 1.1, 0.9]}}, "backward": {"rev-vdW-DF2_zero_point_change_to_the_top_eV": -0.01, "rev-vdW-DF2_prefactor_over_the_top_at_300_°C_per_s": "5.8e+12", "log10_rate_constant_per_s": {"rev-vdW-DF2": [-10.3, -6.2, -3.4], "r²SCAN+rVV10": [-12.2, -7.8, -4.8], "optB88-vdW": [-9.6, -5.7, -2.9], "RPBE": [-8.2, -4.5, -2.0], "range": [4.0, 3.3, 2.8], "range_without_RPBE": [2.6, 2.1, 1.9]}}, "from_the_gas": {"about": "Of an ideal gas that is trapped at every collision, and then either leaves or takes this step, on 15 sites a nm².", "collisions_per_site_and_s_at_10_Pa": [6600.0, 6000.0, 5500.0], "log10_chance_per_collision": {"rev-vdW-DF2": [-10.3, -9.0, -8.1], "r²SCAN+rVV10": [-11.0, -9.6, -8.6], "optB88-vdW": [-9.3, -8.2, -7.4], "RPBE": [-19.8, -16.9, -14.8], "range": [10.5, 8.7, 7.4], "range_without_RPBE": [1.7, 1.4, 1.2]}}}, "in_rev-vdW-DF2": {"apart": {"SiCl3CH3*": "no bond to the slab", "SiCl2CH3*": "Si to 1 Rh; Cl to 1 Si", "Cl*": "Cl to 1 Si"}, "along_the_path": {"before": {"eV_against_the_top_on_the_structures_mesh": -1.02, "parting_Si5–Cl8_Å": 2.06, "bonded": "no bond to the slab"}, "top": {"eV_against_the_top_on_the_structures_mesh": 0.0, "parting_Si5–Cl8_Å": 2.43, "bonded": "Cl to 1 Si"}, "after": {"eV_against_the_top_on_the_structures_mesh": -1.8, "parting_Si5–Cl8_Å": 4.08, "bonded": "Si to 1 Si; Cl to 1 Si"}}, "at_the_top": {"bonds_to_the_slab_Å": {"Cl8–Si(s)": [2.27]}, "own_bonds_Å": {"C1–H2": 1.1, "C1–H3": 1.1, "C1–H4": 1.1, "C1–Si5": 1.87, "Si5–Cl6": 2.09, "Si5–Cl7": 2.1, "Si5–Cl8": 2.43}, "bader_charge_e": -0.33, "bader_charges_e": {"C1": -0.72, "H2": 0.05, "H3": 0.05, "H4": 0.04, "Si5": 2.35, "Cl6": -0.72, "Cl7": -0.71, "Cl8": -0.67}, "work_function_eV": {"clean": 4.84, "with_it": 4.93}, "largest_move_of_a_slab_atom_Å": 0.15, "wavenumbers_cm-1": "134i 14 35 43 60 73 112 141 158 172 208 243 267 425 468 689 781 782 1213 1374 1379 2918 3003 3027", "structure_Å": "C1 0.00 0.00 2.80; H2 -0.17 0.41 3.80; H3 -0.96 -0.19 2.30; H4 0.58 0.71 2.18; Si5 0.92 -1.63 2.94; Cl6 0.57 -2.27 4.90; Cl7 3.01 -1.56 3.01; Cl8 -0.58 -3.44 2.32; Si(s) -0.69 -3.85 0.09"}}, "notes": ["SiCl3CH3* is taken as it lands from the gas, with no full bond from its Si to the slab. A form with one may be much lower, and may be the one in which it lands on another face.", "In RPBE the reactant lies above the free molecule at this structure, so that method's rates here mean little."], "run_times": ["a search for a fragment's poses with the learned potential PET-MAD (104 atoms): 539 s on 16 vCPUs (AMD EPYC).", "a search for a step's saddles with the learned potential PET-MAD (104 atoms): 1,852 s on 16 vCPUs (Intel Xeon).", "rev-vdW-DF2 search for a saddle and its ends in our DFT code, with the learned potential PET-MAD choosing the steps, 2 runs (104 atoms): 757 to 1,821 s each on 16 vCPUs (AMD EPYC).", "rev-vdW-DF2 relaxation of a slab in our DFT code (96 atoms): 34 s on 16 vCPUs (AMD EPYC).", "rev-vdW-DF2 single point on a slab in our DFT code, with a search for lower electronic states, 3 runs (96 to 104 atoms): 30 to 405 s each on 16 vCPUs (AMD EPYC, Intel Xeon).", "r²SCAN+rVV10 single point on a slab in our DFT code, with a search for lower electronic states, 2 runs (96 to 104 atoms): 138 to 350 s each on 16 vCPUs (AMD EPYC, Intel Xeon).", "optB88-vdW single point on a slab in our DFT code, with a search for lower electronic states, 2 runs (96 to 104 atoms): 26 to 89 s each on 16 vCPUs (AMD EPYC, Intel Xeon).", "RPBE single point on a slab in our DFT code, with a search for lower electronic states, 2 runs (96 to 104 atoms): 19 to 58 s each on 16 vCPUs (AMD EPYC).", "searches for saddles and their ends with a learned potential, and not DFT (104 atoms): 36 s on one shared H100.", "rev-vdW-DF2 force constants of an adsorbate by finite differences in our DFT code, 2 runs (104 atoms): 635 to 924 s each on 16 vCPUs (AMD EPYC, Intel Xeon)."]}